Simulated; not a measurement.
{"formula": "BaAuBi2", "space_group": "Cmcm", "property": "relaxed structure and formation energy", "method": {"name": "r²SCAN+rVV10", "program": "our DFT code"}, "notes": ["A learned potential took the relaxation's first steps, and DFT finished it. No distortion of lower symmetry was looked for, except any that an order of spins or orbitals brings, so the crystal may be unstable against one.", "The hull is built from a list of measured and predicted phases of these elements, in the same method. Most of those were relaxed by a learned potential and then loosely by DFT, which in a few left the potential's cell as it was.", "In our tests the cohesive energies of 22 transition metals missed by 0.4 eV per atom on average, and a compound carries its elements' errors in proportion.", "Without spin–orbit coupling, which lowers free atoms of Tl, Pb, Bi and Po, the cohesive energy is too high.", "The states at the Fermi level are averaged over about 0.1 eV.", "A label such as Bi1 counts that element's sites, in the structure's order.", "The formation energy is relative to bcc Ba, fcc Au and rhombohedral Bi.", "Our list of phases has no other structure of this formula, so none was compared."], "structure": {"cell": {"a": 4.898, "b": 19.5, "c": 5.41}, "sites": [["Ba", "4c", 0, 0.1057, 0.25], ["Au", "4c", 0, 0.3205, 0.25], ["Bi", "4c", 0, 0.4641, 0.25], ["Bi", "4c", 0, 0.7456, 0.25]], "relaxed_in": "r²SCAN+rVV10", "before_relaxation": {"source": "a calculated one from the Alexandria database", "space_group": "Cmcm", "cell": {"a": 4.927, "b": 20.257, "c": 5.421}, "sites": [["Ba", "4c", 0, 0.1043, 0.25], ["Au", "4c", 0, 0.3233, 0.25], ["Bi", "4c", 0, 0.4634, 0.25], ["Bi", "4c", 0, 0.7466, 0.25]]}}, "values": {"formation_energy_eV_per_atom": -0.631, "energy_above_hull_meV_per_atom": 58, "cohesive_energy_eV_per_atom": 3.41, "band_gap_eV": 0.0, "states_at_fermi_level_per_eV_per_atom": 0.38, "unenhanced_sommerfeld_coefficient_mJ_per_K2_per_mol_of_atoms": 0.9, "density_g_per_cm3": 9.67, "volume_Å3_per_atom": 32.3, "magnetic_order": "none", "formation_energy_with_spin_orbit_eV_per_atom": -0.615, "band_gap_with_spin_orbit_eV": 0.0, "states_at_fermi_level_with_spin_orbit_per_eV_per_atom": 0.41, "dimensions_of_bonding": 3, "is_polar": false, "nearest_neighbours_Å": {"Au–Bi": 2.8, "Ba–Bi": 3.67}, "neighbours": {"Ba": "10 Bi at 3.67 to 3.97 Å and 4 Au at 3.92 Å", "Au": "5 Bi (1 at 2.80, 2 at 2.85 and 2 at 3.00 Å) and 4 Ba at 3.92 Å", "Bi1": "1 Au at 2.80 Å, 2 Bi at 3.05 Å and 6 Ba (2 at 3.69 and 4 at 3.89 Å)", "Bi2": "4 Au (2 at 2.85 and 2 at 3.00 Å), 4 Bi at 3.65 Å and 4 Ba (2 at 3.67 and 2 at 3.97 Å)"}, "lowest_mixture_of_other_formulas": [{"formula": "BaAuBi", "space_group": "P6_3/mmc", "share_of_atoms": 0.75, "formation_energy_eV_per_atom": -0.918}, {"formula": "Bi", "share_of_atoms": 0.25}], "energy_above_that_mixture_meV_per_atom": 58}, "notes_on_the_results": {"notes": ["The values with spin–orbit coupling rest on a further run, with no atom moved. All the others leave it out. In our tests on six compounds, our DFT code and VASP differed by 0.01 eV per atom on average in the coupling's effect on the formation energy. The coupling's change in the states at the Fermi level is only rough, above all near a band's edge, since its tetrahedra aren't corrected for the bands' curvature.", "The relaxed crystal is itself among the listed phases, one from Alexandria.", "No moments survive from a start with parallel spins."], "on_the_method": {"known_error": "On compounds with a large volume per atom in our tests, it missed measured formation enthalpies by 0.06 eV per atom and volumes by 1.7% on average. Its competing phases and elements may have used any of our builds. Put on one zero, their energies agreed within 0.13 meV per atom in nine of ten, but about one magnetic run in fifty ended in another state."}}, "run_times": {"relaxation_and_ground_state": ["The learned potential PET-MAD, first guess at the structure, which DFT may not use (8 atoms): 10 s on 4 vCPUs (AMD EPYC).", "Our DFT code, r²SCAN+rVV10 single point, 2 runs (8 atoms): 11 s (189 k-points, light settings) and 13 s (48 k-points, spin-polarised) on 4 vCPUs (AMD EPYC).", "Our DFT code, r²SCAN+rVV10 single point, 2 runs (8 atoms): 10 s (189 k-points, spin-polarised, light settings) and 11 s (384 k-points) on 16 vCPUs (AMD EPYC).", "Our DFT code, r²SCAN+rVV10 relaxation (8 atoms, 189 k-points, 6 steps): 11 s on 16 vCPUs (AMD EPYC).", "Our DFT code, r²SCAN+rVV10 single point with band energies (8 atoms, 160 k-points, bands at 190 k-points): 13 s on 16 vCPUs (AMD EPYC).", "Our DFT code, r²SCAN+rVV10 single point with density of states (8 atoms, 72 k-points, 576-point k-mesh for the density of states): 15 s on 16 vCPUs (AMD EPYC).", "Our DFT code, r²SCAN+rVV10+SOC single point with density of states (8 atoms, 72 k-points, 576-point k-mesh for the density of states): 24 s on 16 vCPUs (AMD EPYC).", "Together these used 25 vCPU-minutes."]}}